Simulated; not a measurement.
{"formula": "Rb3MgGe2Br9", "space_group": "P-3m1", "property": "effective masses", "method": {"name": "r²SCAN+rVV10 without spin–orbit coupling or phonons, as the bare bands' conductivity masses, averaged over each edge's carriers at 300 K", "program": "The DFT code and BoltzTraP2 26.3.1", "known_error": "In our tests against HSE06 with spin–orbit coupling, r²SCAN's mean masses were 8% off for the electrons of 12 semiconductors and 13% off for the holes of nine, which were mostly too light."}, "notes": ["A carrier's mass is the harmonic mean over directions.", "The distance to the next band is the least at one k-point, among the states within 0.1 eV of the edge.", "Coordinates of k are in the reciprocal axes of the conventional cell.", "The remaining notes are on the crystal's structure and ground state.", "The gap of a halide in r²SCAN+rVV10 is typically 25 to 35% too narrow, by our tests."], "values": {"electron_mass_mₑ": 0.3, "electron_masses_by_direction_mₑ": {"in the ab plane": 0.28, "along c": 0.35}, "electron_density_of_states_mass_mₑ": 0.29, "effective_density_of_conduction_states_at_300_K_per_cm3": 4e+18, "conduction_bottom_at": "Γ", "distance_to_the_next_conduction_band_eV": 0.8, "hole_mass_mₑ": 0.84, "hole_masses_by_direction_mₑ": {"in the ab plane": 1.4, "along c": 0.47}, "hole_density_of_states_mass_mₑ": 2.6, "effective_density_of_valence_states_at_300_K_per_cm3": 1.1e+20, "valence_top_at": "near k = (0.12, 0.11, 0)", "distance_to_the_next_valence_band_eV": 0.89}, "structure": {"cell": {"a": 7.659, "c": 9.378}, "sites": [["Rb", "1a", 0, 0, 0], ["Rb", "2d", "1/3", "2/3", 0.3398], ["Mg", "1b", 0, 0, 0.5], ["Ge", "2d", "1/3", "2/3", 0.8323], ["Br", "3e", 0.5, 0, 0], ["Br", "6i", 0.1629, 0.8371, 0.663]], "relaxed_in": "r²SCAN+rVV10", "starting_structure": "a calculated one from the Alexandria database"}, "ground_state": {"method": "r²SCAN+rVV10", "program": "dft", "energy_above_hull_meV_per_atom": 37, "magnetic_order": "none"}, "notes_on_the_results": {"notes": ["The valence band comes within 0.02 eV of its top at a point near k = (0.2, 0, 0) too."]}, "run_times": {"this_property": ["r²SCAN+rVV10 single point with band energies, 6 runs (15 atoms, 18 k-points): from 8 s (bands at 24 k-points) to 33 s (bands at 320 k-points) on 16 vCPUs (Intel Xeon), summing to 2.3 min.", "r²SCAN+rVV10 single point with band energies (15 atoms, 18 k-points, bands at 1 k-point): 12 s on 4 vCPUs (Intel Xeon).", "BoltzTraP2, band interpolation and Boltzmann transport (15 atoms, 3 bands, 483 irreducible k-points): 8 s on 4 vCPUs (Intel Xeon).", "Together these used 38 vCPU-minutes."]}}